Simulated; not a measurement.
{"formula": "Ti3Pt2Zn", "space_group": "Pmma", "property": "magnetic ground state among collinear orders", "method": {"name": "r²SCAN", "program": "dft", "known_error": "On metals with no moment on V to Ni or in an f shell in our tests, it told rightly whether a magnet has a net moment or is an antiferromagnet in 4 of 7, gave moments to 7 of 18 that have no magnetic order, and made weak magnets' moments several times too large. Its competing phases and elements may have used any of our builds. Put on one zero, their energies agreed within 0.13 meV per atom in nine of ten, but about one magnetic run in fifty ended in another state."}, "notes": ["The moments are spins alone, and a site's is that within a sphere whose radius is about 0.4 of its atom's shortest bond.", "A label such as Ti1 counts that element's sites, in the structure's order.", "The values with spin–orbit coupling rest on a further run, with no atom moved and the spins started along c. All the others leave it out.", "r²SCAN can give a metal moments that are too large, or that the real one lacks, and can choose the wrong order."], "caution": "Some of these results are doubtful; see the notes after them.", "structure": {"cell": {"a": 13.623, "b": 2.83, "c": 4.783}, "sites": [["Ti", "2e", 0.25, 0, 0.0246], ["Ti", "4i", 0.08, 0, 0.6688], ["Pt", "4j", 0.0882, 0.5, 0.167], ["Zn", "2f", 0.25, 0.5, 0.5196]], "relaxed_in": "r²SCAN", "starting_structure": "a calculated one, made by putting other elements into a structure from the Materials Project or the Crystallography Open Database and relaxing it with the learned potential PET-OMat"}, "values": {"magnetic_order": "antiferromagnetic", "kind_of_order_is_decided_in_this_method": true, "net_moment_μB_per_formula_unit": 0.0, "site_moments_μB": {"Ti1": [0.52, -0.52], "Ti2": [0.71, -0.71]}, "with_spin_orbit": {"sizes_of_spin_moments_μB": {"Ti": {"from": 0.53, "to": 0.7}}}, "without_it_on_the_same_k_points": {"sizes_of_spin_moments_μB": {"Ti": {"from": 0.53, "to": 0.71}}}, "list_of_orders": [{"order": "the ground state's order (spins opposed in none of the Ti2–Ti2 pairs at 2.70 Å, none of the Ti1–Ti2 pairs at 2.88 Å, all at 3.86 Å and none of the Ti2–Ti2 pairs at 4.63 Å)", "energy_meV_per_magnetic_atom": -16.2}, {"order": "spins opposed in none of the Ti2–Ti2 pairs at 2.70 Å, all of the Ti1–Ti2 pairs at 2.88 Å, none at 3.86 Å and none of the Ti2–Ti2 pairs at 4.63 Å", "energy_meV_per_magnetic_atom": -4.4}, {"order": "parallel spins", "energy_meV_per_magnetic_atom": 0}, {"order": "spins opposed in all of the Ti2–Ti2 pairs at 2.70 Å, none of the Ti1–Ti2 pairs at 2.88 Å, all at 3.86 Å and none of the Ti2–Ti2 pairs at 4.63 Å", "energy_meV_per_magnetic_atom": 4.7}]}, "ground_state": {"method": "r²SCAN", "program": "dft", "energy_above_hull_meV_per_atom": 42}, "notes_on_the_results": {"notes": ["By their coarse meshes of k-points, the list's energies can be several meV off.", "Spins are parallel out to 2.87 Å, and opposed in all of the Ti2–Ti2 pairs at 3.85 Å and in all of the Ti1–Ti2 pairs at 3.85 Å.", "This is the lowest state found from 26 collinear starts. The list's distances and energies, per Ti, are from rougher runs with fewer k-points, on the structure relaxed from parallel spins. With the two compared states relaxed and with the full k-points, this state lies 17.5 meV per Ti below parallel spins. The list leaves out further states, from +0.4 up."]}}